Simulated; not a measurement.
{"formula": "Mn5Te8", "space_group": "P-3m1", "property": "orbital make-up of the electronic states", "method": {"name": "r²SCAN+rVV10, with Löwdin's projections of the states", "program": "our DFT code", "known_error": "In our tests on 61 crystals, our DFT code and VASP agreed within 0.05 eV on a centre and 1 point on a share nine times in ten, but another choice of orbitals often changes a share by 10 to 60% of itself, and typically moves a centre by 0.1 eV, or by 0.3 for an early metal's d and 0.7 for a metal's p."}, "notes": ["Our DFT code projects the states on free atoms' orbitals, made orthogonal by Löwdin's method, and our own script averages over energy, so counts and shares are approximate.", "A shell's centre is the mean energy of the middle 80% of its filled states, over all its element's atoms, and its marks are the means around their 10% and 90% points. Its count includes its share of the bonds, so a formally empty shell has one too.", "Energies are from the Fermi level, and states are counted down to −12 eV, or −17 for Te 5s and Te 5p. A shell may have gaps between its marks, so its centre is a mean and needn't be a level. Weight in a distant band can pull a mark far out, and the centre too.", "Densities of states are of both spins, and are converged to about 5%, except beside narrow peaks and in dips. Those at the Fermi level are averaged over about 0.1 eV, so beside a steep edge they take in its tail.", "The rest of the states lies in shells that aren't named, such as most elements' outer s, or in no orbital, as between the atoms. Most metals' empty p shells aren't projected on, so their neighbours' counts and shares take in part of that weight.", "These states are calculated without spin–orbit coupling, which would split Te 5p.", "The remaining notes are on the crystal's structure and ground state.", "r²SCAN+rVV10 can give a metal moments that are too large, or that the real one lacks, and can choose the wrong order.", "r²SCAN's large moments on Mn made several metals' volumes over 5% too large in our tests."], "caution": "The crystal's structure or ground state is in some doubt; see the notes after the results.", "values": {"filled_shells": {"Mn 3d": {"electrons_per_atom": 5.5, "centre_eV": -3.64, "lower_mark_eV": -4.8, "upper_mark_eV": -1.9}, "Te 5s": {"electrons_per_atom": 1.9, "centre_eV": -11.44, "lower_mark_eV": -12.3, "upper_mark_eV": -8.3}, "Te 5p": {"electrons_per_atom": 4.5, "centre_eV": -3.02, "lower_mark_eV": -5.2, "upper_mark_eV": -0.9}}, "states_at_the_fermi_level_per_eV_per_atom": 0.37, "mean_states_per_eV_per_atom_in_ranges_from_the_fermi_level": {"−1.5 to 0 eV": 0.46, "−0.3 to 0 eV": 0.39, "0 to 0.3 eV": 0.4, "0 to 1.5 eV": 0.66}, "shares_at_the_fermi_level_percent": {"Te 5p": 75, "Mn 3d": 19, "Te 5s": 1, "the rest": 5}, "states_at_the_fermi_level_per_eV_per_atom_of_its_element": {"Mn 3d": 0.18, "Te 5s": 0.008, "Te 5p": 0.45}}, "structure": {"cell": {"a": 8.007, "c": 6.098}, "sites": [["Mn", "1a", 0, 0, 0], ["Mn", "1b", 0, 0, 0.5], ["Mn", "3e", 0.5, 0, 0], ["Te", "2d", "1/3", "2/3", 0.2393], ["Te", "6i", 0.1685, 0.8315, 0.7451]], "relaxed_in": "r²SCAN+rVV10", "starting_structure": "a calculated one, made by putting other elements into a structure from the Materials Project or the Crystallography Open Database and relaxing it with the learned potential PET-OMat"}, "ground_state": {"method": "r²SCAN+rVV10", "program": "our DFT code", "energy_above_hull_meV_per_atom": 16, "magnetic_order": "ferromagnetic"}, "notes_on_the_results": {"notes": ["Within 1.5 eV of the Fermi level the density of states, per eV and atom and averaged over about 0.1 eV, is highest (1.19) at +1.10 eV. Within 1.5 eV of the Fermi level it is lowest (0.36) at −0.05 eV.", "The remaining notes are on the crystal's structure and ground state.", "Another structure of this formula, one built by analogy with a form of V₅Te₈, in space group C2/m, lies 6 meV per atom below the crystal.", "The Mn ions lie on a symmetry axis and, by a rough count from the net moment, may have their d level partly filled, and no run started from a Jahn–Teller distortion that alternates from ion to ion. So r²SCAN+rVV10 could have missed a gap that needs such a distortion, or an order of the orbitals or charges."]}, "run_times": {"this_property": ["Our DFT code, r²SCAN+rVV10 single point with density of states (13 atoms, 150 k-points, 1,100-point k-mesh for the density of states, spin-polarised): 59 s on 16 vCPUs (AMD EPYC)."]}}